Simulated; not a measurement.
{"formula": "MgCrV(PO4)2F2", "space_group": "P1", "property": "refractive index and optical absorption", "method": {"name": "r²SCAN+U by independent particles, moved to HSE06's gap, without excitons, local fields, phonons or spin–orbit coupling", "program": "dft", "known_error": "We have no test on magnets, and in our tests on 54 other crystals with direct gaps over 1.2 eV, it missed the refractive index measured below the gap by 3% on average."}, "notes": ["The onsets share the error of HSE06's gap. In our tests on 44 magnetic insulators of 3d metals, HSE06 missed the measured gap, mostly an edge of absorption, by 0.7 eV on average, and was usually too wide.", "Coordinates of k are in the reciprocal axes of the conventional cell.", "The remaining notes are on the crystal's structure and ground state.", "In our tests on oxides, the gap in r²SCAN with a U missed measured ones by 0.5 eV on average, and was about as often too wide as too narrow.", "r²SCAN+U can choose the wrong magnetic order, or give one to a crystal that really has none."], "caution": "Some of these results are doubtful; see the notes after them.", "structure": {"cell": {"a": 5.166, "b": 5.325, "c": 7.233, "alpha": 107.34, "beta": 108.83, "gamma": 97.82}, "sites": [["Mg", "1a", 0, 0, 0], ["Cr", "1a", 0.2669, 0.6081, 0.6738], ["V", "1a", 0.2713, 0.6195, 0.1935], ["P", "1a", 0.5801, 0.2586, 0.9411], ["P", "1a", 0.9351, 0.9739, 0.422], ["O", "1a", 0.0242, 0.8369, 0.5816], ["O", "1a", 0.1062, 0.9259, 0.2744], ["O", "1a", 0.3585, 0.2667, 0.0442], ["O", "1a", 0.5359, 0.4222, 0.8007], ["O", "1a", 0.5786, 0.9569, 0.8346], ["O", "1a", 0.6272, 0.8459, 0.2657], ["O", "1a", 0.8893, 0.3612, 0.1059], ["O", "1a", 0.9704, 0.2751, 0.5273], ["F", "1a", 0.141, 0.6836, 0.9134], ["F", "1a", 0.3952, 0.548, 0.4525]], "relaxed_in": "r²SCAN+U (U = 1 eV on Cr and 1 eV on V)", "starting_structure": "a calculated one from the Materials Project"}, "values": {"refractive_index_at_long_wavelengths": 1.7, "electronic_permittivity": 2.88, "refractive_index_at_589_nm": 1.72, "refractive_index_at_589_nm_by_polarisation": {"at 3° from c": 1.67, "at 41° from a": 1.74, "at 53° from b": 1.76}, "birefringence_at_long_wavelengths": 0.083, "birefringence_at_589_nm": 0.093, "abbe_number": 39, "onset_of_direct_absorption_at_1_per_μm_eV": 4.39, "onset_above_band_gap_eV": 1.11, "onset_of_direct_absorption_at_10_per_μm_eV": 6.25, "direct_absorption_at_589_nm_per_μm": 0, "efficiency_of_an_ideal_solar_cell_0.5_μm_thick_by_direct_absorption_percent": 0.8}, "ground_state": {"method": "r²SCAN+U", "program": "dft", "energy_above_hull_meV_per_atom": 42, "magnetic_order": "ferromagnetic", "kind_of_order_is_decided_in_this_method": false}, "notes_on_the_results": {"notes": ["Every transition is moved up by 1.67 eV, which makes the least direct gap 3.28 eV, as in HSE06. That is also its band gap.", "The transition across r²SCAN+U's least direct gap, at the zone-boundary point k = (0, 0.5, 0), is forbidden or nearly so: its Kane energy 2|p|²/m is under 0.01 eV. No transition at that point up to 3.0 eV higher has a mean Kane energy of 1 eV.", "Direct absorption that is under 1 per μm, but can still matter in a thick piece, begins at the least direct gap of 3.28 eV.", "Some polarisation reaches 1 per μm at 3.36 eV, and at 4.45 eV all of them do, a spread of 1.09 eV. The first polarisation lies at 29° from a and the last at 21° from b, 84° apart. In between, the strongest absorption falls back to 0.52 per μm, at 3.45 eV.", "Up to 10 eV, the mean ε₂, smoothed by 0.1 eV, has peaks of 0.58 at 5.4 eV, 1.8 at 7.7 eV and 1.7 at 8.5 eV.", "The shift exceeds the gap that it corrects, so the strength of the absorption near the edge is uncertain. Where that absorption is strong, the index is uncertain too, even at long wavelengths. In a magnet one shift for all transitions is crude, and those within an ion's own shell, which colour many such crystals, are missing.", "The remaining notes are on the crystal's structure and ground state.", "The magnetic order is undecided, since the lowest states are too close to rank with confidence.", "The gap depends on the order: in r²SCAN+U and on the same k-points, another state, with opposed spins and no net moment, has a gap that is 0.06 eV wider."]}, "run_times": {"this_property": ["HSE06 single point with band energies (15 atoms, 45 k-points, bands at 8 k-points, spin-polarised): 66 s on 16 vCPUs (AMD EPYC).", "r²SCAN+U single point with independent-particle optics (15 atoms, 270 k-points, 108 bands, k·p interpolation between the k-points, spin-polarised): 1.8 min on 16 vCPUs (AMD EPYC).", "r²SCAN+U single point with independent-particle optics (15 atoms, 270 k-points, 1 k-point for the optics, 31 empty bands, spin-polarised): 97 s on 16 vCPUs (AMD EPYC).", "Together these used 73 vCPU-minutes."]}}